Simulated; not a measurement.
{"formula": "Sr3Y2PuN6", "space_group": "C2/m", "property": "refractive index and optical absorption", "method": {"name": "r²SCAN by independent particles, moved to HSE06's gap, without excitons, local fields, phonons or spin–orbit coupling", "program": "dft", "known_error": "We have no test on magnets, and in our tests on 54 other crystals with direct gaps over 1.2 eV, it missed the refractive index measured below the gap by 3% on average."}, "notes": ["Spin–orbit coupling, which is left out, splits a partly filled f shell, and may change the gap and this spectrum markedly.", "The onsets share the error of HSE06's gap. We have no test on such magnets, and in our tests on four magnetic dioxides of actinides HSE06 missed the measured gap by 0.3 eV on average.", "Coordinates of k are in the reciprocal axes of the conventional cell.", "The remaining notes are on the crystal's structure and ground state.", "A partly filled 5f shell has several states in r²SCAN, and a calculation can end in one that is up to 0.1 eV per atom above the lowest, with another gap and another ranking of the magnetic orders.", "r²SCAN puts the filled 5f levels of plutonium too high and the empty ones too low, so the real gap may be much wider than r²SCAN's.", "r²SCAN can choose the wrong magnetic order, or give one to a crystal that really has none."], "caution": "Some of these results are doubtful; see the notes after them.", "values": {"refractive_index_at_long_wavelengths": 2.72, "electronic_permittivity": 7.38, "refractive_index_at_589_nm": 2.79, "refractive_index_at_589_nm_by_polarisation": {"at 8° from c": 2.54, "along b": 2.9, "nearly perpendicular to the bc plane": 2.92}, "birefringence_at_long_wavelengths": 0.159, "birefringence_at_589_nm": 0.386, "abbe_number": null, "onset_of_direct_absorption_at_1_per_μm_eV": 1.61, "onset_above_band_gap_eV": 0.24, "onset_of_direct_absorption_at_10_per_μm_eV": 1.89, "direct_absorption_at_589_nm_per_μm": 6.2, "efficiency_of_an_ideal_solar_cell_0.5_μm_thick_by_direct_absorption_percent": 24.7}, "structure": {"cell": {"a": 6.129, "b": 10.524, "c": 6.31, "beta": 108.83}, "sites": [["Sr", "2a", 0, 0, 0], ["Sr", "4g", 0, 0.3328, 0], ["Y", "4h", 0, 0.1649, 0.5], ["Pu", "2d", 0, 0.5, 0.5], ["N", "4i", 0.2558, 0, 0.7084], ["N", "8j", 0.2211, 0.348, 0.7039]], "relaxed_in": "r²SCAN", "starting_structure": "a calculated one from the Alexandria database"}, "ground_state": {"method": "r²SCAN", "program": "dft", "energy_above_hull_meV_per_atom": 8, "magnetic_order": "ferromagnetic"}, "notes_on_the_results": {"notes": ["Every transition is moved up by 0.99 eV, which makes the least direct gap 1.60 eV, as in HSE06. The band gap in HSE06 is 1.37 eV, and without phonons nothing is absorbed between the two.", "The transition across r²SCAN's least direct gap, at the zone-boundary point k = (0.5, 0.5, −0.5), is forbidden or nearly so: its Kane energy 2|p|²/m is under 0.01 eV. The first transition at that point whose mean Kane energy is 1 eV or more lies 3.00 eV higher.", "Some polarisation reaches 1 per μm at 1.60 eV, and at 1.75 eV all of them do, a spread of 0.15 eV. The first polarisation lies at 15° from c and the last at 35° from a, 88° apart.", "Up to 9 eV, the mean ε₂, smoothed by 0.1 eV, has peaks of 2.7 at 1.9 eV and 8.9 at 4.5 eV.", "Light of 589 nm lies above the direct gap, so the index there is the real part of a complex one, which we haven't tested and which can change fast with the wavelength. The mean index doesn't rise from 656 nm to 486, where it is 3.00 and 2.98, so it has no Abbe number.", "Sunlight (AM1.5G) offers 33.9 mA/cm² above the band gap of 1.37 eV, of which a film 500 nm thick on a mirror, with no reflection at its front, absorbs 25.2 by direct transitions. With only the radiative loss of a perfect absorber with that gap, a film's efficiency would be 24.7%. That is as uncertain as the absorption near the edge.", "The shift exceeds the gap that it corrects, so the strength of the absorption near the edge is uncertain. Where that absorption is strong, the index is uncertain too, even at long wavelengths. In a magnet one shift for all transitions is crude, and those within an ion's own shell, which colour many such crystals, are missing. With Pu, spin–orbit coupling could lower the edge by anything from almost nothing to about 1.2 eV, and no value from this spectrum is corrected for that. If p, d or f levels of Pu form a band edge, spin–orbit coupling mixes them, which can brighten a weak or forbidden transition, though not one that parity forbids, and can shrink the spread between polarisations. r²SCAN misplaces the f levels of Pu, so the transitions from or to them are unreliable.", "The remaining notes are on the crystal's structure and ground state.", "The ground state's moments on plutonium are the spins alone, without the orbital moments that spin–orbit coupling brings. The real moments on plutonium, and their order, may be quite different, or they may vanish."]}, "run_times": {"this_property": ["HSE06 single point with band energies (12 atoms, 36 k-points, bands at 7 k-points, spin-polarised): 4.2 min on 16 vCPUs (Intel Xeon).", "PBEsol+U single point, 7 runs (12 atoms, 18 k-points, spin-polarised): 12 to 66 s each on 4 vCPUs (Intel Xeon), summing to 4.6 min.", "PBEsol+U search for the lowest filling of the orbitals (12 atoms, 18 k-points, spin-polarised, light settings): 46 s on 4 vCPUs (Intel Xeon).", "HSE06 single point (12 atoms, 36 k-points, spin-polarised): 80 s on 16 vCPUs (AMD EPYC).", "r²SCAN single point with independent-particle optics, 2 runs (12 atoms, 216 k-points, spin-polarised): 37 s (1 k-point for the optics, 54 empty bands) and 8.0 min (77 empty bands, k·p interpolation between the k-points) on 16 vCPUs.", "Together these used 4.1 vCPU-hours."]}}